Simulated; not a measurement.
{"formula": "BaAu6Al", "space_group": "P4/mmm", "property": "relaxed structure and formation energy", "method": {"name": "r²SCAN", "program": "dft", "known_error": "On alloys and other crystals with few anions or none in our tests, it missed measured formation enthalpies by 0.05 eV per atom and volumes by 1.5% on average. Its competing phases and elements may have used any of our builds. Put on one zero, their energies agreed within 0.13 meV per atom in nine of ten, but about one magnetic run in fifty ended in another state."}, "notes": ["A learned potential took the relaxation's first steps, and DFT finished it. No distortion of lower symmetry was looked for, except any that an order of spins or orbitals brings, so the crystal may be unstable against one.", "The values with spin–orbit coupling rest on a further run, with no atom moved. All the others leave it out.", "The hull is built from a list of measured and predicted phases of these elements, in the same method. Most of those were relaxed by a learned potential and then loosely by DFT, which in a few left the potential's cell as it was.", "In our tests the cohesive energies of 22 transition metals missed by 0.4 eV per atom on average, and a compound carries its elements' errors in proportion.", "The states at the Fermi level are averaged over about 0.1 eV.", "A label such as Au1 counts that element's sites, in the structure's order.", "The formation energy is relative to bcc Ba, fcc Au and fcc Al."], "caution": "Some of these results are doubtful; see the notes after them.", "structure": {"cell": {"a": 4.303, "c": 9.416}, "sites": [["Ba", "1a", 0, 0, 0], ["Au", "2h", 0.5, 0.5, 0.1443], ["Au", "4i", 0, 0.5, 0.3438], ["Al", "1b", 0, 0, 0.5]], "relaxed_in": "r²SCAN", "before_relaxation": {"source": "a calculated one from the Alexandria database", "space_group": "P4/mmm", "cell": {"a": 4.392, "c": 9.358}, "sites": [["Ba", "1a", 0, 0, 0], ["Au", "2h", 0.5, 0.5, 0.1462], ["Au", "4i", 0, 0.5, 0.3435], ["Al", "1b", 0, 0, 0.5]]}}, "values": {"formation_energy_eV_per_atom": -0.41, "energy_above_hull_meV_per_atom": 87, "cohesive_energy_eV_per_atom": 3.68, "band_gap_eV": 0.0, "states_at_fermi_level_per_eV_per_atom": 0.38, "unenhanced_sommerfeld_coefficient_mJ_per_K2_per_mol_of_atoms": 0.91, "density_g_per_cm3": 12.82, "volume_Å3_per_atom": 21.79, "magnetic_order": "none", "formation_energy_with_spin_orbit_eV_per_atom": -0.407, "band_gap_with_spin_orbit_eV": 0.0, "states_at_fermi_level_with_spin_orbit_per_eV_per_atom": 0.42, "dimensions_of_bonding": 3, "is_polar": false, "nearest_neighbours_Å": {"Au–Al": 2.61, "Au–Au": 2.72, "Ba–Au": 3.33}, "neighbours": {"Ba": "16 Au (8 at 3.33 and 8 at 3.89 Å)", "Au1": "5 Au (1 at 2.72 and 4 at 2.86 Å) and 4 Ba at 3.33 Å", "Au2": "2 Al at 2.61 Å, 7 Au (2 at 2.86, 1 at 2.94 and 4 at 3.04 Å) and 2 Ba at 3.89 Å", "Al": "8 Au at 2.61 Å [cube]"}, "lowest_mixture_of_other_formulas": [{"formula": "BaAu5Al2", "space_group": "Pnma", "share_of_atoms": 0.5, "formation_energy_eV_per_atom": -0.625, "structure_is_by_analogy": true}, {"formula": "Ba2Au17", "space_group": "R-3m", "share_of_atoms": 0.339, "formation_energy_eV_per_atom": -0.313, "structure_is_from": "Alexandria"}, {"formula": "BaAu5", "space_group": "P6/mmm", "share_of_atoms": 0.161, "formation_energy_eV_per_atom": -0.486, "structure_is_from": "the Materials Project"}], "energy_above_that_mixture_meV_per_atom": 87}, "notes_on_the_results": {"notes": ["Another structure of this formula, one from Alexandria in space group R-3m, lies 36 meV per atom below the crystal. That structure has a formation energy of −0.446 eV per atom and 22.5 Å³ per atom, and is listed with 8 atoms in its primitive cell. On its own mesh of k-points, that structure's gap is zero in r²SCAN.", "No lower state came from starting with parallel spins."]}, "run_times": {"relaxation_and_ground_state": ["The learned potential PET-MAD, first guess at the structure, which DFT may not use (8 atoms): 17 s on 4 vCPUs (AMD EPYC).", "r²SCAN single point, 5 runs (8 atoms): from 10 s (192 k-points, light settings) to 24 s (512 k-points) on 4 vCPUs (Intel Xeon), summing to 87 s.", "r²SCAN relaxation (8 atoms, 216 k-points, 5 steps): 27 s on 4 vCPUs (Intel Xeon).", "r²SCAN relaxation (8 atoms, 512 k-points, 5 steps): 11 s on 16 vCPUs (AMD EPYC).", "r²SCAN single point with band energies (8 atoms, 294 k-points, bands at 144 k-points): 6 s on 16 vCPUs (AMD EPYC).", "r²SCAN single point with density of states (8 atoms, 147 k-points, 1,176-point k-mesh for the density of states): 19 s on 4 vCPUs (Intel Xeon).", "r²SCAN+SOC single point with density of states (8 atoms, 147 k-points, 1,176-point k-mesh for the density of states): 19 s on 16 vCPUs (AMD EPYC).", "Together these used 20 vCPU-minutes."]}}